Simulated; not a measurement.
{"molecule": "InCl(NEt2)", "what": "The cross section and rate for the ionisation of chloro(diethylamido)indium by electrons, with its polarisability, in the gas", "formula": "C4H10ClInN", "ligands": {"NEt2": "diethylamido"}, "about": "Each species is calculated as one molecule in vacuum, in its lowest form found. Molecules are chosen to fill series, and some have never been made.", "series": ["The ions of MCl(NEt2), in the gas", "The ions of In(NEt2)X, in the gas", "The ions of InClX, in the gas"], "method": {"structure": "The lowest form found of the neutral, a doublet, from starts that the learned potential OrbMol-v2 proposed. It was relaxed in ωB97X-D3(BJ), in PySCF.", "cross_section": "The binary-encounter-Bethe (BEB) model of Kim and Rudd (Phys. Rev. A 50, 3954), a formula with no fitted constant, on the binding and kinetic energies of Hartree–Fock orbitals from PySCF 2.15.1. Those are in def2-TZVP. The level with the largest share (96%) of the orbital that ωB97X-D3(BJ)'s ion lacks is moved to ωB97M-V's vertical ionisation energy, as is any that lies above that, and the others keep Hartree–Fock's energies, which are often too deep. The rates depend strongly on those levels, so they're rougher than the peak. It's the total over all the ions that a collision gives, but leaves out excitation followed by autoionisation. Orbitals of like energies are listed together. Atoms beyond Ne have that basis uncontracted, and SBKJC core potentials, after Huo and Kim (Chem. Phys. Lett. 319, 576). Ionisation from those cores is left out.", "on_G₀W₀'s_levels": "The same sum, on ωB97X-D3(BJ)'s orbitals in that basis, with their binding energies from PySCF's G₀W₀ (density-fitted, by analytic continuation), and with no level moved. Each estimates a band of the photoelectron spectrum, without spin–orbit coupling, though beyond about 20 eV a real band often breaks up into satellites. Levels that DFT puts deeper than 40 eV only keep DFT's energies, and are marked so. A level's make-up is Löwdin's, in the free atoms' orbitals. Each spin has levels of its own, which only roughly stand for the ion's multiplets.", "dipole_and_polarisability": "ωB97M-V without its VV10 term, in PySCF, with all electrons in x2c-TZVPPall and diffuse functions. The polarisability is the electronic part alone, from the dipole in small static fields."}, "checks_against_measurements": ["On 13 measured peak cross sections of main-group molecules (etchants, CO2 and halides of Si, Ga, Ge and Sn), BEB on Hartree–Fock's levels is off by a mean of 1.54 Å² (20.6%), and it misses the limits that were set beforehand (20% in values, 50% in their differences, and 85% of those with the right sign). Its mean signed error is -9.8%, and its largest is 3.71 Å². Its differences between related molecules are 38% off, and 10 of the 11 that are clearly not zero have the right sign. On those 13, BEB on G₀W₀'s levels is off by 22.7%, and misses the limits too. On 7 more (alcohols, oxides of nitrogen and C2H2), which are too few to judge, the two are off by 12.5% and 20.6%, or 16.1% and 19.5% with a rough value for SiMe4.", "The rates, and the cross sections away from the peak, aren't checked.", "On 240 measured photoelectron bands up to 20 eV, of 50 small closed-shell molecules with no metal (matched in order), G₀W₀ is off by a mean of 0.24 eV (1.6%) and at most 1.0 eV, which passes the limit of 3% that was set beforehand. On 58 measured first bands of closed shells, many with heavy atoms, G₀W₀ is off by a mean of 0.15 eV (1.3%) and at most 0.5 eV, which passes the limit of 3% that was set beforehand. Radicals' aren't checked.", "On 16 measured polarisabilities (of hydrides, halides, three metallocenes and OsO4), ωB97M-V is off by a mean of 0.31 Å³ (3.6%), which passes the limit of 6% that was set beforehand, as do its trends. It had no case like this one, so this counts as unchecked."], "vertical_ionisation_energy_eV": {"ωB97M-V": 8.34, "PBE0-D3(BJ)": 8.15, "r²SCAN-D4": 8.07, "B2GP-PLYP-D3(BJ)": 8.36, "CCSD(T)": 8.43}, "Hartree–Fock_orbitals_[binding_eV,kinetic_eV,electrons]": [[8.2, 20.9, 2, "moved to the ionisation energy"], [10.8, 26.4, 2], [11.0, 22.3, 2], [11.6, 33.9, 1], [11.9, 34.4, 1], [12.3, 38.5, 1], [13.2, 24.8, 1], [13.6, 29.5, 3], [13.8, 38.4, 2], [14.3, 27.2, 1], [14.4, 30.4, 2], [15.1, 29.0, 3], [16.4, 33.3, 2], [16.8, 25.0, 2], [17.5, 23.7, 1], [17.9, 31.9, 2], [19.0, 29.1, 1], [21.5, 36.7, 1], [22.3, 35.7, 1], [23.3, 37.7, 2], [26.5, 39.2, 2], [26.5, 66.3, 2], [27.4, 122.6, 8], [28.1, 70.4, 2], [28.6, 36.8, 2], [32.3, 43.9, 1], [34.3, 49.6, 1], [96.9, 89.5, 6], [144.2, 59.8, 2], [306.2, 435.9, 8], [424.3, 602.0, 2]], "BEB_cross_section_Å²": {"10 eV": 0.444, "12 eV": 1.25, "15 eV": 3.28, "20 eV": 7.51, "30 eV": 13.5, "50 eV": 18.7, "70 eV": 19.8, "100 eV": 19.3, "200 eV": 15.4, "500 eV": 9.17, "1000 eV": 5.6}, "its_peak": {"eV": 74, "Å²": 19.9}, "BEB_rate_coefficient_for_Maxwellian_electrons_m³_per_s": {"kT = 2 eV": {"value": 7e-16, "with_the_methods'_highest_and_lowest_ionisation_energies": [6.7e-16, 7.9e-16]}, "kT = 3 eV": {"value": 4.8e-15, "with_the_methods'_highest_and_lowest_ionisation_energies": [4.7e-15, 5.2e-15]}, "kT = 5 eV": {"value": 2.8e-14, "with_the_methods'_highest_and_lowest_ionisation_energies": [2.8e-14, 2.9e-14]}, "kT = 10 eV": {"value": 1.4e-13, "with_the_methods'_highest_and_lowest_ionisation_energies": [1.4e-13, 1.4e-13]}}, "on_G₀W₀'s_levels": {"G₀W₀_levels_[binding_eV,kinetic_eV,electrons,make-up]": [[8.5, 24.3, 2, "48% In 5s, 28% Cl 3p"], [9.7, 35.7, 1, "54% Cl 3p, 31% N 2p"], [9.9, 27.1, 1, "82% Cl 3p"], [10.1, 22.6, 2, "95% Cl 3p"], [10.5, 34.6, 2, "39% Cl 3p, 34% N 2p"], [11.0, 38.2, 1, "37% N 2p, 29% Cl 3p"], [12.5, 24.5, 2, "38% In 5s, 36% Cl 3p"], [12.9, 30.4, 2, "52% C 2p, 45% H 1s"], [12.9, 39.8, 2, "70% C 2p"], [13.6, 27.8, 1, "51% C 2p, 41% H 1s"], [13.6, 31.1, 2, "58% C 2p, 36% H 1s"], [13.9, 29.4, 1, "51% C 2p, 37% H 1s"], [14.3, 29.0, 2, "56% C 2p, 36% H 1s"], [15.0, 33.3, 2, "66% C 2p"], [15.7, 25.5, 2, "65% C 2p, 30% H 1s"], [16.4, 24.5, 1, "61% C 2p, 26% H 1s"], [16.5, 32.3, 2, "55% C 2p, 22% N 2p"], [17.0, 26.8, 1, "53% C 2p, 21% H 1s"], [19.4, 37.0, 1, "35% C 2p, 27% H 1s"], [19.9, 36.6, 1, "32% C 2p, 29% H 1s"], [20.8, 38.8, 2, "39% C 2s, 34% H 1s"], [22.7, 84.7, 2, "62% In 4d, 34% Cl 3s"], [23.2, 45.1, 1, "40% C 2s, 25% H 1s"], [23.6, 67.8, 1, "34% In 4d, 30% C 2s"], [23.7, 50.5, 2, "56% Cl 3s, 36% In 4d"], [24.0, 100.7, 1, "75% In 4d"], [24.0, 119.4, 7, "97% In 4d"], [25.0, 37.6, 2, "57% C 2s, 23% H 1s"], [28.0, 45.7, 1, "36% N 2s, 34% C 2s"], [28.8, 48.7, 1, "43% N 2s, 28% C 2s"], [84.6, 89.8, 6, "100% In 4p", "DFT's"], [127.7, 60.5, 2, "100% In 4s", "DFT's"], [280.2, 435.5, 8, "99% C 1s", "DFT's"], [393.1, 601.4, 2, "100% N 1s", "DFT's"]], "BEB_cross_section_Å²": {"10 eV": 0.386, "12 eV": 1.65, "15 eV": 4.24, "20 eV": 9.14, "30 eV": 16.0, "50 eV": 21.5, "70 eV": 22.5, "100 eV": 21.8, "200 eV": 17.3, "500 eV": 10.2, "1000 eV": 6.21}, "its_peak": {"eV": 71, "Å²": 22.5}, "BEB_rate_coefficient_for_Maxwellian_electrons_m³_per_s": {"kT = 2 eV": 8.4e-16, "kT = 3 eV": 5.9e-15, "kT = 5 eV": 3.5e-14, "kT = 10 eV": 1.7e-13}, "agreement": "Its first level, at 8.44 eV, is 1% above ωB97M-V's vertical ionisation energy. Its peak is 14% above that on Hartree–Fock's levels, and its rate at kT = 3 eV is 23% above theirs."}, "in_ωB97M-V": {"dipole_moment_D": 4.23, "mean_polarisability_Å³": 18.0}, "atoms_in_ωB97X-D3(BJ)_Å": "In 0.000 0.000 0.000; Cl -2.070 -0.960 0.926; C 1.259 -2.947 1.590; C 0.473 -3.595 0.458; N 0.166 -2.658 -0.592; C -0.661 -3.198 -1.642; C -1.028 -2.145 -2.677; H 1.547 -3.693 2.346; H 0.645 -2.183 2.093; H 2.176 -2.472 1.209; H 1.039 -4.442 0.017; H -0.471 -4.030 0.840; H -1.573 -3.634 -1.190; H -0.121 -4.045 -2.112; H -1.659 -1.364 -2.223; H -1.598 -2.592 -3.506; H -0.125 -1.674 -3.096", "run_times": ["ωB97X-D3(BJ) relaxations of a neutral species, with its vibrations, and its single points in four functionals and with spin–orbit coupling, and its ions at that structure, its Hartree–Fock orbitals and its dipole in small fields, in PySCF (17 atoms): 1,727 s on 8 vCPUs (AMD EPYC).", "ωB97X-D3(BJ) single points of a neutral and its cation, with the neutral's Hartree–Fock orbitals and G0W0 levels, in PySCF (17 atoms): 215 s on 8 vCPUs (AMD EPYC)."]}